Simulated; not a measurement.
{"formula": "CaVO3", "space_group": "P-1", "property": "band gap", "method": {"name": "HSE06, without phonons or spin–orbit coupling", "program": "dft", "known_error": "In our tests on seven magnetic oxides of Ti or V, HSE06's gap was 0.9 to 2.2 eV wider than the measured one."}, "notes": ["Whether the gap is direct is judged in the zone of the magnetic cell, which is twice as large as the crystal's primitive cell and folds its bands.", "HSE06 can hold up moments and open a false gap in a compound that is really a metal, as many with one d electron or a mixed valence are.", "The remaining notes are on the crystal's structure and ground state.", "r²SCAN+U can choose the wrong magnetic order, or give one to a crystal that really has none.", "A U can give moments to a compound with one d electron that really has none, as it does the metal SrVO₃, and VO₂, whose ions really pair."], "caution": "The crystal's structure or ground state is in some doubt; see the notes after the results.", "structure": {"cell": {"a": 5.226, "b": 5.306, "c": 5.38, "alpha": 119.33, "beta": 119.14, "gamma": 90.13}, "sites": [["Ca", "2i", 0.2472, 0.7602, 0.5033], ["V", "1a", 0, 0, 0], ["V", "1e", 0.5, 0.5, 0], ["O", "2i", 0.2311, 0.2106, 0.4999], ["O", "2i", 0.2317, 0.3303, 0.048], ["O", "2i", 0.2857, 0.7992, 0.9842]], "relaxed_in": "r²SCAN+U (U = 1 eV on V)", "starting_structure": "a calculated one from the Alexandria database"}, "values": {"band_gap_eV": 1.6, "gap_type": "indirect, but nearly direct", "least_direct_gap_eV": 1.61, "sizes_of_the_largest_moments_within_atomic_spheres_μB": {"V": 0.76}}, "ground_state": {"method": "r²SCAN+U", "program": "dft", "energy_above_hull_meV_per_atom": 11, "band_gap_eV": 0.21, "magnetic_order": "antiferromagnetic"}, "notes_on_the_results": {"notes": ["The remaining notes are on the crystal's structure and ground state.", "The crystal lies 11 meV per atom above another structure of this formula, one from the Materials Project in space group P2_1/c."]}, "run_times": {"this_property": ["HSE06 single point with band energies, 2 runs (20 atoms, 32 k-points, spin-polarised): 44 s (bands at 7 k-points) and 49 s (bands at 3 k-points) on 16 vCPUs (AMD EPYC)."]}}